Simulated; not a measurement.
{"formula": "La2MgH8", "space_group": "Immm", "property": "orbital make-up of the electronic states", "method": {"name": "r²SCAN, with Löwdin's projections of the states", "program": "our DFT code", "known_error": "In our tests on 61 crystals, our DFT code and VASP agreed within 0.05 eV on a centre and 1 point on a share nine times in ten, but another choice of orbitals often changes a share by 10 to 60% of itself, and typically moves a centre by 0.1 eV, or by 0.3 for an early metal's d and 0.7 for a metal's p."}, "notes": ["Our DFT code projects the states on free atoms' orbitals, made orthogonal by Löwdin's method, and our own script averages over energy, so counts and shares are approximate.", "A shell's centre is the mean energy of the middle 80% of its filled states, over all its element's atoms, and its marks are the means around their 10% and 90% points. Its count includes its share of the bonds, so a formally empty shell has one too.", "Energies are from the valence-band top, and states are counted down to −12 eV, or −17 for La 5d. A shell may have gaps between its marks, so its centre is a mean and needn't be a level. Weight in a distant band can pull a mark far out, and the centre too.", "The shares of the highest filled and the lowest empty state are means over any states that are degenerate with them. Those within 0.3 eV can differ, since a flatter band nearby can outweigh that state.", "The rest of the states lies in shells that aren't named, such as most elements' outer s, or in no orbital, as between the atoms. Most metals' empty p shells aren't projected on, so their neighbours' counts and shares take in part of that weight.", "The d shell of La is wide enough to take in part of the neighbours' states, so its weight in the filled states can be too high.", "The f shell of La is empty in the free atom, so its count is mixed in from other states, and its weight in the filled states depends much on the projection.", "r²SCAN puts the empty f levels of La too low, so their share of the lowest empty states can be too high.", "The remaining notes are on the crystal's structure and ground state.", "The gap in r²SCAN is typically 20 to 30% too narrow, by our tests."], "structure": {"cell": {"a": 4.007, "b": 5.032, "c": 11.618}, "sites": [["La", "4i", 0, 0, 0.3294], ["Mg", "2a", 0, 0, 0], ["H", "4h", 0, 0.2534, 0.5], ["H", "4j", 0.5, 0, 0.2059], ["H", "8l", 0, 0.2483, 0.1324]], "relaxed_in": "r²SCAN", "starting_structure": "a calculated one from the Alexandria database"}, "values": {"filled_shells": {"La 5d": {"electrons_per_atom": 2.0, "centre_eV": -2.84, "lower_mark_eV": -4.7, "upper_mark_eV": -1.3}, "La 4f": {"electrons_per_atom": 0.2, "centre_eV": -1.59, "lower_mark_eV": -3.1, "upper_mark_eV": -0.6}, "H 1s": {"electrons_per_atom": 1.2, "centre_eV": -2.68, "lower_mark_eV": -4.6, "upper_mark_eV": -1.1}}, "shares_within_0.3_eV_of_the_valence_band_top_percent": {"H 1s": 76, "La 4f": 14, "La 5d": 8, "the rest": 2}, "shares_within_0.3_eV_of_the_conduction_band_bottom_percent": {"La 5d": 67, "La 4f": 18, "H 1s": 5, "the rest": 10}, "shares_of_the_highest_filled_state_percent": {"H 1s": 75, "La 4f": 23, "La 5d": 1, "the rest": 1}, "shares_of_the_lowest_empty_state_percent": {"La 5d": 71, "La 4f": 14, "H 1s": 4, "the rest": 10}}, "ground_state": {"method": "r²SCAN", "program": "our DFT code", "energy_above_hull_meV_per_atom": 19, "magnetic_order": "none"}, "run_times": {"this_property": ["Our DFT code, r²SCAN single point with density of states (11 atoms, 7×7×7 k-mesh, 15×15×15 k-mesh for the density of states): 9 s on 16 vCPUs (AMD EPYC)."]}}